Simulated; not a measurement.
{"formula": "Sr2CoScAsO3", "space_group": "P4/nmm", "property": "dilute substitutional solute", "of": {"solute": "Ta"}, "method": {"name": "r²SCAN supercell, relaxed in a fixed cell and corrected for its strain", "program": "dft", "known_error": "In pure non-magnetic metals, plain r²SCAN missed 22 measured heats of solution by 0.13 eV on average and up to 0.5, 32 changes of volume by 0.6 Å³ and up to 3.8, with transition metals' the worst, and 18 bindings with a vacancy by 0.07 eV and up to 0.2, and all three heats at saturation were 0.3 to 0.7 eV too high; no compound was checked; no magnet was checked in this functional."}, "notes": ["An element's sites are numbered in the order in which the structure lists them.", "The remaining notes are on the crystal's structure and ground state.", "Without a U, r²SCAN can turn an insulating oxide or halide with moments into a metal.", "r²SCAN can give a metal moments that are too large, or that the real one lacks, and can choose the wrong order."], "caution": "The crystal's structure or ground state is in some doubt; see the notes after the results.", "values": {"replaces": "Sc", "heat_of_solution_from_its_element_eV": -2.6, "chemical_potential_of_the_replaced_atom_for_that_heat_from_its_element_eV": -4.69, "heat_of_solution_at_saturation_eV": 1.47, "change_of_volume_Å3_per_solute_atom": -3.6}, "structure": {"origin_choice": 2, "cell": {"a": 4.047, "c": 15.478}, "sites": [["Sr", "2c", 0.25, 0.25, 0.1821], ["Sr", "2c", 0.25, 0.25, 0.4124], ["Co", "2a", 0.75, 0.25, 0], ["Sc", "2c", 0.25, 0.25, 0.6957], ["As", "2c", 0.25, 0.25, 0.9258], ["O", "2c", 0.25, 0.25, 0.5679], ["O", "4f", 0.75, 0.25, 0.2827]], "relaxed_in": "r²SCAN", "starting_structure": "a calculated one from the Open Quantum Materials Database"}, "ground_state": {"method": "r²SCAN", "program": "dft", "energy_above_hull_meV_per_atom": 0, "magnetic_order": "ferromagnetic", "kind_of_order_is_decided_in_this_method": false}, "notes_on_the_results": {"notes": ["One atom of Ta took the place of one of Sc or Co or Sr or As or O in a ferromagnetic supercell of 80 atoms that repeats every 9.0 Å, and the atoms were relaxed in the fixed cell. Each of seven unlike sites was calculated.", "Its heat of solution on Sc is −2.60 eV, counted from bcc Ta (space group Im-3m), so dissolving it gives off heat. That is for the growth of the host that favours the solute most, with a chemical potential, counted from the element at 0 K, of −4.69 eV for Sc, in equilibrium with elemental Co, solid SrO from the Materials Project, solid SrSc₂O₄ from the Materials Project and solid CoAs₂ from the Materials Project. The heat would be −0.35 eV on Co, 1.53 eV on Sr2, 1.68 eV on Sr1, 2.99 eV on As, 8.12 eV on O1 and 8.61 eV on O2, in the growth that favours each. So those differences needn't be site preferences. The Ta prefers the site of Sc to that of Co by 2.50 eV where the host is grown poorest in Sc or Sr, the site of Sc to that of Co by 1.86 eV where it is poorest in Co, the site of Sc to that of Co by 1.40 eV where it is poorest in As, and the site of Sc to that of Co by 1.37 eV where it is poorest in O. At saturation the heat on Sc is 1.47 eV, with chemical potentials, counted from the elements at 0 K, of −2.94 eV for Ta and −3.56 eV for Sc, in equilibrium with elemental Co, solid SrAs from the Materials Project and solid Sr₂ScTaO₆ from the Materials Project. The higher the heat at saturation, the less dissolves.", "With the Ta on Sc, relaxing moves the nearest atoms: 5 O by 0.10 Å inwards on average. The Ta ends 0.02 Å off the site, and as nearest neighbours has 5 O at 1.87 to 1.96 Å. By the cell's stress and the host's bulk modulus, each atom of Ta would shrink the crystal by 3.6 Å³, or 23% of a mean atom's volume. The Ta has next to no moment. It changes the crystal's net moment by +0.91 μB.", "On Sr1 the Ta would change the volume by −17.3 Å³, has a moment of 0.16 μB along the host's, and has 4 O at 2.07 Å. On As it would change the volume by +11.0 Å³, ends 0.78 Å off the site, has a moment of 0.21 μB along the host's, and has 4 Co at 2.28 to 2.49 Å. On O1 it would change the volume by +13.7 Å³, ends 2.42 Å off the site, has a moment of 0.26 μB against the host's, and has 3 O at 1.95 to 2.00 Å.", "With the Ta on Co, a check fails. It changes the moments of atoms over 5.1 Å away by up to 0.5 μB, so the supercell has left the crystal's magnetic state. With the Ta on Sr2 or O2, a check fails. It changes the moments of atoms over 5.1 Å away by up to 0.3 μB, so the supercell has left the crystal's magnetic state. That bears only on a much dearer site's figure.", "No site between the atoms was calculated. Each cell was relaxed again after the Ta had been pushed 0.3 Å off its place, so that no symmetry could hold it. That lowered the cell's energy by 0.23 eV for the lone Ta on O1, and the results above are for that form. A lower form may still have been missed. Zero-point motion and the entropy of vibrations are left out.", "The remaining notes are on the crystal's structure and ground state.", "The magnetic order is undecided, since the lowest states are too close to rank with confidence."]}, "run_times": {"this_property": ["Choice of a supercell: 2 s on 16 vCPUs (AMD EPYC).", "r²SCAN single point, 19 runs (spin-polarised): from 1.9 min to 4.1 min (both of those: 80 atoms, 18 k-points) on 16 vCPUs (AMD EPYC), summing to 58 min.", "r²SCAN single point, 8 runs (80 atoms, 120 k-points, spin-polarised): 8.4 to 11 min each on 32 vCPUs, summing to 80 min.", "r²SCAN relaxation in a fixed cell, 22 runs (80 atoms, 18 k-points, spin-polarised): from 3.2 min (6 steps) to 15 min (24 steps) on 16 vCPUs (AMD EPYC), summing to 2.8 h.", "Together these used 103 vCPU-hours.", "Its runs, timed or not, include those on the perfect crystal, but not any shared ones behind its elements' energies and its competing phases."]}}